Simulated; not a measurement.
{"series": "Loss of Me from GeMe3Z as a radical, in the gas", "what_changes": "the ligand Z, which stays", "about": "These values are gathered from the members' own records, and the series may have further members that aren't given here. A pair of members is compared in the methods that have both. The methods disagree on it if two put it in opposite orders, each by more than any stated margin, and it's otherwise too close to tell if one is within that margin. Signs are counted likewise. A percentage is null where the mean size is within the margin. Agreement between methods doesn't show that they're right.", "quantities": [{"quantity": "the reaction's enthalpy at 298 K, in kJ/mol", "methods_and_checks": ["Single points, in Gaussian bases, on PBE0-D3(BJ) structures, with shared vibrational and spin–orbit terms. CCSD(T) is in a triple-zeta basis, with MP2's correction to quadruple zeta. A member may never have been made. The check that follows covers only the members that are marked as within it. On 36 measured main-group bond enthalpies (nearly all to H, halogens or alkyls, and none of them to Ga or In), ωB97M-V is off by a mean of 10 kJ/mol (3.1%), and passes the marks that were set beforehand."], "members": [{"member": "GeCpMe3 (Z = Cp)", "note": "It's within the check.", "ωB97M-V": 333.8, "PBE0-D3(BJ)": 322.9, "r²SCAN-D4": 304.5, "ωB97M(2)": 340.3, "CCSD(T)": 336.0}, {"member": "GeHMe3 (Z = H)", "note": "It's within the check.", "ωB97M-V": 333.7, "PBE0-D3(BJ)": 326.0, "r²SCAN-D4": 309.2, "ωB97M(2)": 340.9, "CCSD(T)": 336.3}, {"member": "GeMe4 (Z = Me)", "note": "It's within the check.", "ωB97M-V": 337.6, "PBE0-D3(BJ)": 328.8, "r²SCAN-D4": 312.0, "ωB97M(2)": 344.4, "CCSD(T)": 340.0}, {"member": "GeMe3Et (Z = Et)", "note": "It's within the check.", "ωB97M-V": 337.2, "PBE0-D3(BJ)": 328.0, "r²SCAN-D4": 310.9, "ωB97M(2)": 343.6, "CCSD(T)": 339.3}, {"member": "GeMe3(CF3) (Z = CF3, trifluoromethyl)", "note": "It's within the check.", "ωB97M-V": 341.8, "PBE0-D3(BJ)": 333.1, "r²SCAN-D4": 315.7, "ωB97M(2)": 349.2, "CCSD(T)": 345.3}, {"member": "GeMe3(SiH3) (Z = SiH3, silyl)", "note": "It's within the check.", "ωB97M-V": 322.6, "PBE0-D3(BJ)": 314.5, "r²SCAN-D4": 297.1, "ωB97M(2)": 329.9, "CCSD(T)": 324.4}, {"member": "GeMe3F (Z = F)", "note": "It's within the check.", "ωB97M-V": 340.3, "PBE0-D3(BJ)": 332.5, "r²SCAN-D4": 315.2, "ωB97M(2)": 348.0, "CCSD(T)": 346.0}, {"member": "GeMe3Cl (Z = Cl)", "note": "It's within the check.", "ωB97M-V": 334.9, "PBE0-D3(BJ)": 326.6, "r²SCAN-D4": 308.8, "ωB97M(2)": 343.2, "CCSD(T)": 339.4}, {"member": "GeMe3Br (Z = Br)", "note": "It's within the check.", "ωB97M-V": 331.9, "PBE0-D3(BJ)": 323.3, "r²SCAN-D4": 305.4, "ωB97M(2)": 340.3, "CCSD(T)": 336.5}, {"member": "GeMe3I (Z = I)", "note": "It's within the check.", "ωB97M-V": 327.4, "PBE0-D3(BJ)": 318.5, "r²SCAN-D4": 300.0, "ωB97M(2)": 335.8, "CCSD(T)": 331.4}, {"member": "GeMe3(NH2) (Z = NH2, amido)", "note": "It's within the check.", "ωB97M-V": 325.7, "PBE0-D3(BJ)": 316.2, "r²SCAN-D4": 297.1, "ωB97M(2)": 333.2, "CCSD(T)": 329.8}, {"member": "GeMe3(NMe2) (Z = NMe2, dimethylamido)", "note": "It's within the check.", "ωB97M-V": 322.6, "PBE0-D3(BJ)": 311.4, "r²SCAN-D4": 291.0, "ωB97M(2)": 329.1, "CCSD(T)": 325.8}, {"member": "GeMe3(NEtMe) (Z = NEtMe, ethylmethylamido)", "note": "It's within the check.", "ωB97M-V": 322.4, "PBE0-D3(BJ)": 311.0, "r²SCAN-D4": 290.3, "ωB97M(2)": 328.2, "CCSD(T)": 324.7}, {"member": "GeMe3(NEt2) (Z = NEt2, diethylamido)", "note": "It's within the check.", "ωB97M-V": 322.1, "PBE0-D3(BJ)": 310.6, "r²SCAN-D4": 289.9, "ωB97M(2)": 327.7, "CCSD(T)": 324.0}, {"member": "GeMe3(OH) (Z = OH, hydroxo)", "note": "It's within the check.", "ωB97M-V": 333.6, "PBE0-D3(BJ)": 325.0, "r²SCAN-D4": 306.9, "ωB97M(2)": 341.0, "CCSD(T)": 338.4}, {"member": "GeMe3(OMe) (Z = OMe, methoxo)", "note": "It's within the check.", "ωB97M-V": 334.2, "PBE0-D3(BJ)": 325.2, "r²SCAN-D4": 306.6, "ωB97M(2)": 340.9, "CCSD(T)": 338.4}, {"member": "GeMe3(OEt) (Z = OEt, ethoxo)", "note": "It's within the check.", "ωB97M-V": 334.6, "PBE0-D3(BJ)": 325.5, "r²SCAN-D4": 307.0, "ωB97M(2)": 341.2, "CCSD(T)": 338.7}, {"member": "GeMe3(OiPr) (Z = OiPr, isopropoxo)", "note": "It's within the check.", "ωB97M-V": 333.7, "PBE0-D3(BJ)": 324.2, "r²SCAN-D4": 305.4, "ωB97M(2)": 340.2, "CCSD(T)": 337.8}, {"member": "GeMe3(OtBu) (Z = OtBu, tert-butoxo)", "note": "It's within the check.", "ωB97M-V": 332.3, "PBE0-D3(BJ)": 321.9, "r²SCAN-D4": 303.1, "ωB97M(2)": 338.2, "CCSD(T)": 335.7}, {"member": "GeMe3(OSiH3) (Z = OSiH3, siloxo)", "note": "It's within the check.", "ωB97M-V": 337.7, "PBE0-D3(BJ)": 329.4, "r²SCAN-D4": 311.5, "ωB97M(2)": 344.6, "CCSD(T)": 341.9}, {"member": "GeMe3(acac) (Z = acac, acetylacetonato)", "note": "It's within the check.", "ωB97M-V": 247.4, "PBE0-D3(BJ)": 227.2, "r²SCAN-D4": 211.5, "ωB97M(2)": 248.4, "CCSD(T)": 236.9}, {"member": "GeMe3(Me-amd) (Z = Me-amd, N,N'-dimethylacetamidinato)", "note": "It's within the check.", "ωB97M-V": 334.5, "PBE0-D3(BJ)": 323.9, "r²SCAN-D4": 304.6, "ωB97M(2)": 340.8, "CCSD(T)": 337.3}], "agreement": {"margin": 4.0, "all methods": {"on_each_member's_sign": {"agree": 22, "disagree": 0}, "on_each_pair's_order": {"agree": 137, "disagree": 0, "too_close_to_tell": 94}}, "PBE0-D3(BJ) against ωB97M-V": {"on_each_member's_sign": {"agree": 22, "disagree": 0}, "on_each_pair's_order": {"agree": 142, "disagree": 0, "too_close_to_tell": 89}, "mean_difference": -9.83, "mean_absolute_difference_as_percent_of_the_mean_size": 3.0, "mean_absolute_difference_in_changes_between_members_as_percent_of_their_mean_size": 16.1}, "r²SCAN-D4 against ωB97M-V": {"on_each_member's_sign": {"agree": 22, "disagree": 0}, "on_each_pair's_order": {"agree": 142, "disagree": 0, "too_close_to_tell": 89}, "mean_difference": -28.1, "mean_absolute_difference_as_percent_of_the_mean_size": 8.6, "mean_absolute_difference_in_changes_between_members_as_percent_of_their_mean_size": 22.4}, "ωB97M(2) against ωB97M-V": {"on_each_member's_sign": {"agree": 22, "disagree": 0}, "on_each_pair's_order": {"agree": 142, "disagree": 0, "too_close_to_tell": 89}, "mean_difference": 6.69, "mean_absolute_difference_as_percent_of_the_mean_size": 2.0, "mean_absolute_difference_in_changes_between_members_as_percent_of_their_mean_size": 10.1}, "CCSD(T) against ωB97M-V": {"on_each_member's_sign": {"agree": 22, "disagree": 0}, "on_each_pair's_order": {"agree": 140, "disagree": 0, "too_close_to_tell": 91}, "mean_difference": 2.82, "mean_absolute_difference_as_percent_of_the_mean_size": 1.1, "mean_absolute_difference_in_changes_between_members_as_percent_of_their_mean_size": 17.5}}}, {"quantity": "the length of the bond that breaks, in Å", "methods_and_checks": ["Relaxed in PBE0-D3(BJ), in the DFT code. On 33 measured gas-phase bond lengths, PBE0-D3(BJ) is off by a mean of 0.009 Å (0.5%), and passes the marks that were set beforehand."], "members": [{"member": "GeCpMe3 (Z = Cp)", "PBE0-D3(BJ)": 1.951}, {"member": "GeHMe3 (Z = H)", "PBE0-D3(BJ)": 1.95}, {"member": "GeMe4 (Z = Me)", "PBE0-D3(BJ)": 1.952}, {"member": "GeMe3Et (Z = Et)", "PBE0-D3(BJ)": 1.954}, {"member": "GeMe3(CF3) (Z = CF3, trifluoromethyl)", "PBE0-D3(BJ)": 1.941}, {"member": "GeMe3(SiH3) (Z = SiH3, silyl)", "PBE0-D3(BJ)": 1.956}, {"member": "GeMe3F (Z = F)", "PBE0-D3(BJ)": 1.936}, {"member": "GeMe3Cl (Z = Cl)", "PBE0-D3(BJ)": 1.938}, {"member": "GeMe3Br (Z = Br)", "PBE0-D3(BJ)": 1.94}, {"member": "GeMe3I (Z = I)", "PBE0-D3(BJ)": 1.942}, {"member": "GeMe3(NH2) (Z = NH2, amido)", "PBE0-D3(BJ)": 1.955}, {"member": "GeMe3(NMe2) (Z = NMe2, dimethylamido)", "PBE0-D3(BJ)": 1.956}, {"member": "GeMe3(NEtMe) (Z = NEtMe, ethylmethylamido)", "PBE0-D3(BJ)": 1.957}, {"member": "GeMe3(NEt2) (Z = NEt2, diethylamido)", "PBE0-D3(BJ)": 1.957}, {"member": "GeMe3(OH) (Z = OH, hydroxo)", "PBE0-D3(BJ)": 1.946}, {"member": "GeMe3(OMe) (Z = OMe, methoxo)", "PBE0-D3(BJ)": 1.947}, {"member": "GeMe3(OEt) (Z = OEt, ethoxo)", "PBE0-D3(BJ)": 1.946}, {"member": "GeMe3(OiPr) (Z = OiPr, isopropoxo)", "PBE0-D3(BJ)": 1.947}, {"member": "GeMe3(OtBu) (Z = OtBu, tert-butoxo)", "PBE0-D3(BJ)": 1.95}, {"member": "GeMe3(OSiH3) (Z = OSiH3, siloxo)", "PBE0-D3(BJ)": 1.942}, {"member": "GeMe3(acac) (Z = acac, acetylacetonato)", "PBE0-D3(BJ)": 1.949}, {"member": "GeMe3(Me-amd) (Z = Me-amd, N,N'-dimethylacetamidinato)", "PBE0-D3(BJ)": 1.956}]}]}